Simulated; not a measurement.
{"fragment": "MoCl5", "formula": "MoCl5", "covered_by": "Cl*, 9 in the cell, or 8.0 a nm²", "face": "Mo(110)", "about": "Part of a network of reactions for the thermal atomic layer deposition of Mo on itself. The slab was cut from the crystal at rev-vdW-DF2's lattice (a = 3.149 Å), and is 6.7 Å thick, with its lowest 50% of atoms held. In rev-vdW-DF2's tests of this slab with Cl, CO and an adatom, a finer k-mesh than the energies' moved an energy of adsorption by up to 0.03 eV (1.5%), a wider cell (where the site was the same) by 0.02 eV (0.8%), and more held layers by 0.02 eV (0.9%), where the percentages are of those energies' mean size. ", "method": "Plane-wave PAW DFT in our DFT code. rev-vdW-DF2 made the structures and vibrations, from starts that learned potentials proposed, and r²SCAN+rVV10, optB88-vdW and RPBE are single points on those structures. optB88-vdW is close kin to rev-vdW-DF2, so their agreement shows little. RPBE has no dispersion, so it binds large fragments too weakly, to the slab and to each other. A star marks what is adsorbed. Energies are electronic, with no zero-point energy unless they say so. PET-MAD ran with D3 dispersion. The slab is Mo64, with its lowest 32 atoms held, in a cell of 1.12 nm² by 27.5 Å, with a dipole correction. Its k-mesh is 2×2 shifted for structures and 3×3 for energies, which are extrapolated from a Gaussian smearing of 0.2 eV. Each energy had a search for lower electronic states. rev-vdW-DF2's also tested for a magnet, and the other methods have spin only where it found one. In a bond or a structure the slab's atoms are marked (s) and the layer's (l), and z is from the slab's highest atom under the layer alone. Atoms count as bonded within 1.22 times the sum of their covalent radii plus 0.1 Å, and hollows of different stacking aren't told apart. Wavenumbers are with the slab held still, so by the reduced mass the stretch of a bond to one of its atoms is too low, by up to about half where that atom is much the lighter. The layer is held still too, so the stretch of a heavy atom's bond to one of its light atoms can be several times too low. The layer's copies are spectators, and whatever the equation names is added to them. Every structure has that same count, which stay whole on the slab but are arranged anew, and its energy is taken against the layer alone, as its own search arranged it, which needn't be the lowest way. What is added can squeeze the spectators into the rest of a small cell, which can cost more than on a wide face at this coverage. Only a metal atom that is added, bare or in a complex, may bond to spectators, and not if one of its ligands is their like. Any other bond to one counts as another species, and so as another step. Whether such a layer would form, or last at a process's temperature, isn't tested here.", "the_layer_alone_in_rev-vdW-DF2": {"copies_by_their_bonds": {"Cl to 3 Mo": 8, "Cl to 4 Mo": 1}}, "known_errors": ["Against 9 binding energies of H, O and small molecules on Ru, Rh and Ir, derived from measurements, the mean absolute error was 0.33 eV (29% of the mean size) in rev-vdW-DF2, 0.49 (43%) in r²SCAN+rVV10, 0.33 (29%) in optB88-vdW and 0.29 (25%) in RPBE. In rev-vdW-DF2, all of them were too strong. RPBE's error is mostly that of NH₃ and two alkanes, which it binds too weakly or not at all. In rev-vdW-DF2, 7 differences between them of over 0.2 eV (0.61 on average) were 25% off, and 100% had the right sign. So rev-vdW-DF2 missed our pass mark (0.2 eV and 25%, with differences under 50% off and 85% right in sign). Trends between faces are barely tested. No measured case had a halogen, a precursor or a large ligand, or was on Mo or a compound.", "In all 26 whole reactions that were checked against tabulated enthalpies (of metal halides, carbonyls and RuO₄), all four methods put the way from the gaseous precursor to the film too far uphill, by a mean 1.6 to 1.9 eV a molecule (47% to 57% of the mean size). Their spread doesn't show this error, and how it's shared among the steps is unknown.", "That check is of clean faces. Among spectators only two values were checked, water's binding among O on Ru and CO's barrier to burning among O on Rh (with 0.44 of a layer, against the measured 0.5), and the mean absolute error was 0.18 eV (20% of the mean size) in rev-vdW-DF2, 0.33 (37%) in r²SCAN+rVV10, 0.18 (21%) in optB88-vdW and 0.27 (30%) in RPBE. These are too few for a pass.", "A lower arrangement may exist. A fragment that is no step's reactant has seldom had such a start.", "Of 161 random states and tops on covered faces, a search twice as long from another seed found one lower by over 0.1 eV for 29 (18%), by 1.12 eV at most, and only a higher one for 25. It found one for 1 of the 2 that had none.", "In 14 random cases with no spin in the narrower cells, VASP's r²SCAN+rVV10 gave the saddles' heights over their two ends within 0.008 eV of this program's on average (1.0% of their mean size), and 0.04 eV at worst."], "search": "The learned potential PET-MAD relaxed 56 starts, and then 32 changes to the lowest. The starts brought the free molecule down onto the layer or into a hole in it, or took its poses from the clean face, so a lower form may lie behind a barrier. Some were set aside, as it bonded to a spectator (4 starts); a spectator rose out of contact with the slab (1 start). Another learned potential relaxed the lowest again. DFT relaxed 6 of the proposed structures.", "reaction": "MoCl5(g) → MoCl5*", "its_energy_eV": {"covered": {"rev-vdW-DF2": -1.1, "r²SCAN+rVV10": -1.6, "optB88-vdW": -1.2, "RPBE": 0.36, "range": "1.96 eV, 184% of their mean size (0.50 eV without RPBE)", "signs": "differ, but only by RPBE's"}, "clean": {"rev-vdW-DF2": -6.33, "r²SCAN+rVV10": -6.95, "optB88-vdW": -6.17, "RPBE": -4.09}}, "rise_from_the_clean_face_eV": {"rev-vdW-DF2": 5.23, "r²SCAN+rVV10": 5.34, "optB88-vdW": 4.97, "RPBE": 4.45, "range": "0.89 eV, 18% of their mean size (0.37 eV without RPBE)", "signs": "agree"}, "in_rev-vdW-DF2": {"bonded": "Cl to 2 Mo", "bonded_on_the_clean_face": "Mo to 4 Mo; Cl to 3 Mo (×4)", "bonds_to_the_slab_Å": {"Cl6–Mo(s)": [2.46, 2.58]}, "own_bonds_Å": {"Mo1–Cl2": 2.27, "Mo1–Cl3": 2.26, "Mo1–Cl4": 2.26, "Mo1–Cl5": 2.27, "Mo1–Cl6": 2.71}, "bader_charge_e": -0.67, "bader_charges_e": {"Mo1": 1.72, "Cl2": -0.43, "Cl3": -0.46, "Cl4": -0.44, "Cl5": -0.46, "Cl6": -0.6}, "work_function_eV": {"the_layer_alone": 4.59, "with_it": 5.47}, "moment_of_the_cell_μB": 1.95, "wavenumbers_cm-1": "15 20 37 42 58 67 90 101 115 122 126 137 196 260 352 386 405 408", "to_the_nearest_spectators_Å": ["Cl6–Cl(l) 3.18", "Cl6–Cl(l) 3.44", "Cl3–Cl(l) 3.47"], "structure_Å": "Mo1 0.00 0.00 4.48; Cl2 0.04 -0.49 6.69; Cl3 -1.80 -1.26 3.95; Cl4 -0.36 2.22 4.68; Cl5 2.10 -0.71 3.99; Cl6 0.00 0.63 1.84; Mo(s) -1.63 0.22 -0.11; Mo(s) 1.10 0.18 -0.32; Cl(l) -3.12 1.22 1.69; Cl(l) 1.47 3.73 1.69; Cl(l) 0.15 -2.98 1.65"}, "notes": ["MoCl5* is bound differently on the clean face (Mo to 4 Mo; Cl to 3 Mo (×4)), so the two faces' values are of unlike states."], "doubts": ["Some of these results are doubtful; see the notes after them."], "notes_on_the_results": {"doubts": ["In rev-vdW-DF2 2 of 6 starts of MoCl5* didn't stay as they were. The lowest of those became MoCl4* + Cl*, 0.10 eV below the given state, which may be short-lived.", "In rev-vdW-DF2 2 of 4 starts of MoCl5* on the clean face didn't stay as they were. The lowest of those became MoCl* + 4 Cl*, 1.61 eV below the given state, which may be short-lived.", "On PET-MAD 62 of 64 starts of MoCl5* on the clean face broke up, so it may split as it lands. Its state is only the lowest that stayed whole."]}, "run_times": ["a search for a fragment's layers with the learned potential PET-MAD (80 atoms): 1,005 s on 16 vCPUs (AMD EPYC).", "anneals by molecular dynamics, and relaxations with a learned potential, and not DFT (73 atoms): 76 s on one shared H100.", "relaxations with a learned potential, and not DFT, 2 runs (73 to 79 atoms): 2 s each on one shared H100.", "rev-vdW-DF2 relaxation of a slab in our DFT code, 11 runs (73 to 79 atoms): 45 to 795 s each on 16 vCPUs (AMD EPYC).", "rev-vdW-DF2 single point on a slab in our DFT code, with a search for lower electronic states, 5 runs (73 to 79 atoms): 24 to 371 s each on 16 vCPUs (AMD EPYC).", "a search for a fragment's poses with the learned potential PET-MAD (70 atoms): 334 s on 16 vCPUs (AMD EPYC).", "a search for a fragment's poses among spectators with the learned potential PET-MAD, 2 runs (79 atoms): 262 to 462 s each on 16 vCPUs (AMD EPYC).", "r²SCAN+rVV10 single point on a slab in our DFT code, with a search for lower electronic states, 3 runs (73 to 79 atoms): 129 to 424 s each on 16 vCPUs (AMD EPYC).", "optB88-vdW single point on a slab in our DFT code, with a search for lower electronic states, 3 runs (73 to 79 atoms): 62 to 268 s each on 16 vCPUs (AMD EPYC).", "RPBE single point on a slab in our DFT code, with a search for lower electronic states, 3 runs (73 to 79 atoms): 37 to 286 s each on 16 vCPUs (AMD EPYC).", "rev-vdW-DF2 force constants of an adsorbate by finite differences in our DFT code (79 atoms): 829 s on 16 vCPUs (AMD EPYC).", "rev-vdW-DF2 relaxation with a molecule's height held in our DFT code, with the learned potential PET-MAD choosing the steps (79 atoms): 227 s on 16 vCPUs (AMD EPYC)."]}